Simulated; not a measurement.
{"formula": "V4Mn3Ir", "space_group": "Pmmm", "property": "orbital make-up of the electronic states", "method": {"name": "r²SCAN, with Löwdin's projections of the states", "program": "our DFT code", "known_error": "In our tests on 61 crystals, our DFT code and VASP agreed within 0.05 eV on a centre and 1 point on a share nine times in ten, but another choice of orbitals often changes a share by 10 to 60% of itself, and typically moves a centre by 0.1 eV, or by 0.3 for an early metal's d and 0.7 for a metal's p."}, "notes": ["Our DFT code projects the states on free atoms' orbitals, made orthogonal by Löwdin's method, and our own script averages over energy, so counts and shares are approximate.", "A shell's centre is the mean energy of the middle 80% of its filled states, over all its element's atoms, and its marks are the means around their 10% and 90% points. Its count includes its share of the bonds, so a formally empty shell has one too.", "Energies are from the Fermi level, and states are counted down to −12 eV, or −17 for V 3d. A shell may have gaps between its marks, so its centre is a mean and needn't be a level. Weight in a distant band can pull a mark far out, and the centre too.", "Densities of states are of both spins, and are converged to about 5%, except beside narrow peaks and in dips. Those at the Fermi level are averaged over about 0.1 eV, so beside a steep edge they take in its tail.", "The rest of the states lies in shells that aren't named, such as most elements' outer s, or in no orbital, as between the atoms. Most metals' empty p shells aren't projected on, so their neighbours' counts and shares take in part of that weight.", "These states are calculated without spin–orbit coupling, which would split Ir 5d.", "The remaining notes are on the crystal's structure and ground state.", "r²SCAN can give a metal moments that are too large, or that the real one lacks, and can choose the wrong order.", "r²SCAN's large moments on V or Mn made several metals' volumes over 5% too large in our tests."], "values": {"filled_shells": {"V 3d": {"electrons_per_atom": 3.9, "centre_eV": -2.11, "lower_mark_eV": -4.4, "upper_mark_eV": -0.5}, "Mn 3d": {"electrons_per_atom": 5.8, "centre_eV": -2.65, "lower_mark_eV": -3.9, "upper_mark_eV": -1.2}, "Ir 5d": {"electrons_per_atom": 7.9, "centre_eV": -4.12, "lower_mark_eV": -5.4, "upper_mark_eV": -2.1}}, "states_at_the_fermi_level_per_eV_per_atom": 0.65, "mean_states_per_eV_per_atom_in_ranges_from_the_fermi_level": {"−1.5 to 0 eV": 0.89, "−0.3 to 0 eV": 0.68, "0 to 0.3 eV": 0.59, "0 to 1.5 eV": 0.93}, "shares_at_the_fermi_level_percent": {"V 3d": 53, "Mn 3d": 17, "Ir 5d": 14, "the rest": 16}, "states_at_the_fermi_level_per_eV_per_atom_of_its_element": {"V 3d": 0.68, "Mn 3d": 0.3, "Ir 5d": 0.72}}, "structure": {"cell": {"a": 2.978, "b": 4.287, "c": 8.571}, "sites": [["V", "1a", 0, 0, 0], ["V", "1c", 0, 0, 0.5], ["V", "2r", 0, 0.5, 0.2477], ["Mn", "1f", 0.5, 0.5, 0], ["Mn", "2s", 0.5, 0, 0.2485], ["Ir", "1h", 0.5, 0.5, 0.5]], "relaxed_in": "r²SCAN", "starting_structure": "a calculated one from the Alexandria database"}, "ground_state": {"method": "r²SCAN", "program": "our DFT code", "energy_above_hull_meV_per_atom": 65, "magnetic_order": "ferrimagnetic"}, "notes_on_the_results": {"notes": ["Within 1.5 eV of the Fermi level the density of states, per eV and atom and averaged over about 0.1 eV, is highest (1.63) at the upper end of that range. Within 1.5 eV of the Fermi level it is lowest (0.55) at −0.55 eV."]}, "run_times": {"this_property": ["Our DFT code, r²SCAN single point with density of states (8 atoms, 384 k-points, 2,640-point k-mesh for the density of states, spin-polarised): 93 s on 16 vCPUs (Intel Xeon)."]}}